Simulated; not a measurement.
{"formula": "In2SiS3", "space_group": "P-1", "property": "spin–orbit splittings at the band edges", "method": {"name": "r²SCAN with spin–orbit coupling", "program": "dft", "known_error": "In our tests on 11 semiconductors with no atom heavier than tellurium, r²SCAN's split-off energies were typically 5% under the measured ones (in Carrier and Wei, arXiv:cond-mat/0403409), while its gaps are usually too narrow, and its spin splittings have had only one test against measurement (Sakano et al., arXiv:1205.3005)."}, "notes": ["The bands, and so the gap, were made self-consistent with spin–orbit coupling, with no atom moved.", "The crystal has an inversion, which with time reversal keeps every level twofold, so no band's spins are split.", "Coordinates of k are in the reciprocal axes of the conventional cell.", "The remaining notes are on the crystal's structure and ground state.", "The gap in r²SCAN+rVV10 is typically 20 to 30% too narrow, by our tests."], "caution": "The crystal's structure or ground state is in some doubt; see the notes after the results.", "structure": {"cell": {"a": 6.272, "b": 6.607, "c": 8.201, "alpha": 113.68, "beta": 93.75, "gamma": 101.52}, "sites": [["In", "2i", -0.0137, 0.1159, 0.3459], ["In", "2i", 0.2857, 0.738, 0.097], ["Si", "2i", 0.4506, 0.5716, 0.6821], ["S", "2i", 0.1219, 0.517, 0.724], ["S", "2i", 0.3246, 0.2708, 0.0784], ["S", "2i", 0.4984, 0.7499, 0.5097]], "relaxed_in": "r²SCAN+rVV10", "starting_structure": "a calculated one from the Alexandria database"}, "values": {"r²SCAN_gap_without_the_coupling_eV": 1.53, "r²SCAN_gap_with_the_coupling_eV": 1.51, "valence_top_at": "near k = (0.37, 0.38, −0.21)", "conduction_bottom_at": "near k = (−0.16, 0.41, 0.21)", "valence_spin_splitting_meV": 0, "valence_spin_splitting_coefficient_α_eV_Å": 0, "conduction_spin_splitting_meV": 0, "conduction_spin_splitting_coefficient_α_eV_Å": 0}, "ground_state": {"method": "r²SCAN+rVV10", "program": "dft", "energy_above_hull_meV_per_atom": 90, "magnetic_order": "none"}, "notes_on_the_results": {"notes": ["Without the coupling, neither edge is a threefold level that lies clear of the other bands, so no split-off energy is given.", "The remaining notes are on the crystal's structure and ground state.", "Another structure of this formula, one built by analogy with a form of Tl₂SiS₃, in space group P-1 too but with its atoms arranged differently, lies 6 meV per atom below the crystal."]}, "run_times": {"this_property": ["r²SCAN single point (12 atoms, 36 k-points): 9 s on 4 vCPUs (AMD EPYC).", "r²SCAN single point (12 atoms, 144 k-points): 8 s on 16 vCPUs (AMD EPYC).", "r²SCAN single point with band energies, 3 runs (12 atoms, 36 k-points): from 8 s (bands at 45 k-points) to 12 s (bands at 151 k-points) on 16 vCPUs (AMD EPYC), summing to 29 s.", "r²SCAN+SOC single point with band energies (12 atoms, 36 k-points, with a search for the band edges over many further k-points): 34 s on 16 vCPUs (AMD EPYC).", "Together these used 20 vCPU-minutes."]}}